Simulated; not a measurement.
{"formula": "WMo3Se2S6", "space_group": "P-6m2", "property": "Pockels effect", "method": {"name": "r²SCAN perturbation theory for χ⁽²⁾, the Raman tensors and the Born charges, and r²SCAN+rVV10 finite displacements for the vibrations at Γ, in a clamped cell at 0 K and at low optical frequency", "program": "The DFT code, with our own scripts for combining those by Veithen, Gonze and Ghosez's formula", "known_error": "In our tests on three crystals whose gaps in r²SCAN are under 1.5 eV, CdSe's r was 0.9 times the measured one, GaAs's 1.4 times, and CuCl's had the wrong sign."}, "notes": ["r is in Voigt's notation, with x along a and z along c. Symmetry gives the entries that aren't listed, and all change sign in the inverted crystal.", "Each largest value is over all polarisations of the light and directions of the field. The field's sense, which isn't given, is the one that makes r positive, and its parts' signs follow that.", "A field E changes the refractive index n by −n³rE/2.", "The values leave out spin–orbit coupling."], "caution": "The crystal's structure or ground state is in some doubt; see the notes after the results.", "values": {"largest_r_pm_per_V": 0.02, "largest_n3r_pm_per_V": 1.06, "largest_n3r_over_the_permittivity_along_the_field_pm_per_V": 0.07, "of_the_largest_r": {"light_polarised": "along a", "field": "at θ = 90° from z and φ = 90° from x", "electrons_part_pm_per_V": 0.03, "ions_part_pm_per_V": -0.02, "clamped_permittivity_along_the_field": 15.0, "vibrations_that_give_most": [{"frequency_cm-1": 379, "part_pm_per_V": -0.06, "kinetic_energy": "60% on S and 40% on Mo"}, {"frequency_cm-1": 294, "part_pm_per_V": 0.03, "kinetic_energy": "62% on Mo and 38% on Se"}, {"frequency_cm-1": 351, "part_pm_per_V": 0.01, "kinetic_energy": "74% on S and 26% on W"}]}, "of_the_largest_n3r_over_the_permittivity": {"light_polarised": "along a", "field": "at θ = 55° from z and φ = 90° from x", "refractive_index": 3.845, "r_pm_per_V": 0.02, "electrons_part_pm_per_V": 0.03, "ions_part_pm_per_V": -0.01, "clamped_permittivity_along_the_field": 12.0, "vibrations_that_give_most": [{"frequency_cm-1": 379, "part_pm_per_V": -0.05, "kinetic_energy": "60% on S and 40% on Mo"}, {"frequency_cm-1": 294, "part_pm_per_V": 0.02, "kinetic_energy": "62% on Mo and 38% on Se"}]}, "r_pm_per_V": {"r22": 0.02}, "electrons_parts_pm_per_V": {"r22": 0.03}, "ions_parts_pm_per_V": {"r22": -0.02}, "refractive_indices_for_light_polarised": {"across c": 3.845, "along c": 2.442}}, "structure": {"cell": {"a": 3.203, "c": 25.239}, "sites": [["W", "1a", 0, 0, 0], ["Mo", "1b", 0, 0, 0.5], ["Mo", "2h", "1/3", "2/3", 0.2459], ["Se", "2h", "1/3", "2/3", 0.4329], ["S", "2g", 0, 0, 0.1846], ["S", "2g", 0, 0, 0.3072], ["S", "2h", "1/3", "2/3", 0.0615]], "relaxed_in": "r²SCAN+rVV10", "starting_structure": "a calculated one from the Alexandria database"}, "ground_state": {"method": "r²SCAN+rVV10", "program": "dft", "energy_above_hull_meV_per_atom": 10, "magnetic_order": "none"}, "notes_on_the_results": {"notes": ["The electrons' response keeps r²SCAN's own gap, which is about 1.1 eV on its k-mesh, though a mesh can miss the band edges. The cell is clamped, as above its acoustic resonances, so the part that a piezoelectric strain adds is left out.", "The product n³r is largest for about the same light and field as r.", "The remaining notes are on the crystal's structure and ground state.", "The crystal's relaxation began in space group P3m1 with 12 atoms in the primitive cell, and ended within 0.03 Å of the higher symmetry of space group P-6m2.", "At its size, the gap in r²SCAN+rVV10 is typically 20 to 40% too narrow, by our tests, and can be under half the real one."]}, "run_times": {"this_property": ["r²SCAN DFPT Raman tensors and χ⁽²⁾ with their ground state (12 atoms, 49 k-points, 338-point k-mesh for the density and further k-points of its own for the field's response): 3.4 min on 16 vCPUs (AMD EPYC).", "r²SCAN+rVV10 finite-difference Γ-point phonons with their ground state (12 atoms, 200 k-points): 1.8 min on 16 vCPUs (AMD EPYC).", "r²SCAN DFPT permittivity and Born charges with their ground state (12 atoms, 200 k-points, further k-points of its own for the field's response): 38 s on 16 vCPUs (AMD EPYC).", "Together these used 93 vCPU-minutes."]}}